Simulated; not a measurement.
{"formula": "C3H2F3N", "space_group": "P2_12_12_1", "property": "relaxed structure and formation energy", "method": {"name": "r²SCAN+rVV10", "program": "dft", "known_error": "On molecular and organic crystals with hydrogen in our tests, none with a Hubbard U, it put 14 formation energies 0.1 eV per atom below their measured enthalpies, and made volumes 5% too small, on average. Its competing phases and elements may have used any of our builds. Put on one zero, their energies agreed within 0.13 meV per atom in nine of ten, but about one magnetic run in fifty ended in another state."}, "notes": ["The hull is built from a list of measured and predicted phases of these elements, in the same method. Most of those were relaxed by a learned potential and then loosely by DFT, which in a few left the potential's cell as it was.", "The formation energy leaves out zero-point energy, which matters with so much hydrogen.", "The cohesive energy is relative to free atoms, and not to free molecules.", "An organic compound can lie far above the hull and still keep, since its bonds change only over high barriers.", "The groups are judged by their atoms' distances, and leave out bonds to metals.", "A label such as C1 counts that element's sites, in the structure's order.", "The formation energy is relative to graphite, H₂ molecules, N₂ molecules and F₂ molecules.", "Our list of phases has no other structure of this formula, so none was compared.", "In a crystal of molecules, the gap in r²SCAN+rVV10 was typically 35 to 45% narrower than by G₀W₀ in our tests."], "structure": {"cell": {"a": 5.443, "b": 8.324, "c": 9.097}, "sites": [["C", "4a", 0.1385, 0.2112, 0.2404], ["C", "4a", 0.1948, 0.6551, 0.6866], ["C", "4a", 0.2265, 0.8883, 0.9959], ["H", "4a", 0.0482, 0.7583, 0.252], ["H", "4a", 0.1453, 0.1125, 0.1609], ["N", "4a", 0.214, 0.1561, 0.3798], ["F", "4a", 0.0396, 0.2035, 0.8255], ["F", "4a", 0.1976, 0.5272, 0.7762], ["F", "4a", 0.2301, 0.3933, 0.0535]], "relaxed_in": "r²SCAN+rVV10", "before_relaxation": {"source": "a measured one from the Crystallography Open Database", "space_group": "P2_12_12_1", "cell": {"a": 5.668, "b": 8.626, "c": 9.266}, "sites": [["C", "4a", 0.1374, 0.204, 0.2456], ["C", "4a", 0.2024, 0.6693, 0.6932], ["C", "4a", 0.2255, 0.8939, 0.9936], ["H", "4a", 0.026, 0.7412, 0.25], ["H", "4a", 0.147, 0.123, 0.176], ["N", "4a", 0.2141, 0.1495, 0.3828], ["F", "4a", 0.0197, 0.2154, 0.8175], ["F", "4a", 0.2035, 0.5473, 0.7793], ["F", "4a", 0.2302, 0.3778, 0.0634]]}}, "values": {"formation_energy_eV_per_atom": -0.665, "energy_above_hull_meV_per_atom": 383, "cohesive_energy_eV_per_atom": 4.58, "band_gap_eV": 6.77, "gap_is_direct": true, "least_direct_gap_eV": 6.77, "density_g_per_cm3": 1.76, "volume_Å3_per_atom": 11.45, "magnetic_order": "none", "covalent_groups_of_non_metals_per_formula_unit": {"C3H2F3N": 1}, "dimensions_of_bonding": 0, "is_polar": false, "nearest_neighbours_Å": {"C–H": 1.09, "C–N": 1.16, "C–F": 1.34}, "neighbours": {"C1": "2 H at 1.09 Å (110° apart), 1 N at 1.41 Å and 1 C at 1.52 Å (N–C–C 111°)", "C2": "3 F at 1.34 Å and 1 C at 1.52 Å", "C3": "1 N at 1.16 Å", "H1 and H2": "1 C at 1.09 Å", "N": "2 C at 1.16 and 1.41 Å (179° apart)", "F1, F2 and F3": "1 C at 1.34 Å"}, "lowest_mixture_of_other_formulas": [{"formula": "NH4(HF)3F", "space_group": "R3c", "share_of_atoms": 0.381, "formation_energy_eV_per_atom": -1.365, "structure_is_from": "the Materials Project"}, {"formula": "C", "share_of_atoms": 0.282}, {"formula": "CF4", "space_group": "C2/c", "share_of_atoms": 0.258, "formation_energy_eV_per_atom": -2.036, "structure_is_from": "the Materials Project"}, {"formula": "N2", "space_group": "P4_2/mnm", "share_of_atoms": 0.079, "formation_energy_eV_per_atom": -0.047, "structure_is_from": "the Materials Project"}], "energy_above_that_mixture_meV_per_atom": 383}, "measured": ["Measured at 163 K: a = 5.668 Å, b = 8.626 Å and c = 9.266 Å (Perpétuo et al., Acta Crystallographica B, 1999; COD 2002968). The relaxed volume is 9.0% smaller. In the measured cell, the relaxed fractional coordinates put every atom within 0.20 Å of its measured place.", "Measured: volume 12.58 Å³/atom (163 K, diffraction)."], "notes_on_the_results": {"notes": ["DFT reaches this structure both by itself and after a learned potential has taken the relaxation's first steps. No distortion of lower symmetry was looked for, except any that an order of spins or orbitals brings, so the crystal may be unstable against one.", "Its volume ends 9% smaller than in the measured structure from which it began. The calculation leaves out thermal and zero-point expansion.", "The strongest bonds, judged by their lengths, form separate C₃H₂NF₃ groups, and the shortest contact between those is H–F at 2.36 Å. Between atoms other than H it is F–F at 2.76 Å.", "The relaxed crystal is itself among the listed phases, and the Materials Project or the COD lists a sample in its space group.", "No moments survive from a start with parallel spins.", "The band gap is direct, at Γ. The valence bands are as high at a point near k = (0.27, 0, 0), to within 0.01 eV. Here k is in the reciprocal axes of the conventional cell."]}, "run_times": {"relaxation_and_ground_state": ["The learned potential PET-MAD, first guess at the structure, which DFT may not use (36 atoms): 15 s on 4 vCPUs (Intel Xeon).", "r²SCAN+rVV10 single point, 2 runs (36 atoms, 24 k-points, spin-polarised): 9 to 12 s each on 16 vCPUs (AMD EPYC).", "r²SCAN+rVV10 relaxation, 5 runs (36 atoms): from 10 s (16 k-points, 5 steps) to 27 s (24 k-points, 13 steps) on 16 vCPUs (AMD EPYC), summing to 79 s.", "r²SCAN+rVV10 single point with band energies, 2 runs (36 atoms, 24 k-points): 10 s (bands at 11 k-points) and 16 s (bands at 55 k-points) on 16 vCPUs (AMD EPYC).", "Together these used 35 vCPU-minutes."]}}